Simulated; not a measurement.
{"series": "A radical breaks one of a surface atom's bonds (the etchant: Br; the surface: Si(110), with one F on each top Si atom; the site: 1; the atom's end groups at first: F; the atom that the radical attacks: the reacting one; the kind of bond: one to the solid; the earlier steps' gas: F₂)", "what_changes": "the number of earlier steps on that atom", "about": "These values are gathered from the members' own records, and the series may have further members that aren't given here. A pair of members is compared in the methods that have both. The methods disagree on it if two put it in opposite orders, each by more than any stated margin, and it's otherwise too close to tell if one is within that margin. Signs are counted likewise. A percentage is null where the mean size is within the margin. Agreement between methods doesn't show that they're right.", "quantities": [{"quantity": "the reaction energy, in eV", "methods_and_checks": [{"for": ["0, (*Si)(*SiF)₂SiF, bond to *SiF (a chain bond)", "1, (*Si)(*SiF)SiF₂, bond to *SiF (a chain bond)"], "about": "Plane-wave PAW DFT on slabs in the DFT code, with no zero-point terms. A learned potential proposed the structures, r²SCAN+rVV10 converged them, and any other method is a single point on those. For five abstractions of H from silanes and germane by H or Br atoms in the gas, whose measured activation energies are 0.03 to 0.22 eV, r²SCAN+rVV10 and HSE06-D3(BJ) gave no barrier, and CCSD(T) on r²SCAN+rVV10's paths was 67% too low, so all missed our mark. The highest step of one atom's removal didn't predict the measured activation energies of eight whole etches of Si and SiO₂, and missed our mark. Three of those, all by halogens or their atoms, had a stage for which no path to a stable product was found, and the other five were off by 0.8 eV on average (about 80%). RPBE has no dispersion term, so can put a state that dispersion binds, as it does a large adsorbed molecule, far too high. The methods' agreement is therefore also counted without it."}, {"for": ["2, (*Si)SiF₃, bond to *Si (a back bond)"], "about": "Plane-wave PAW DFT on slabs in the DFT code, with no zero-point terms. A learned potential proposed the structures, r²SCAN+rVV10 converged them, and any other method is a single point on those. For five abstractions of H from silanes and germane by H or Br atoms in the gas, whose measured activation energies are 0.03 to 0.22 eV, r²SCAN+rVV10 and HSE06-D3(BJ) gave no barrier, and CCSD(T) on r²SCAN+rVV10's paths was 67% too low, so all missed our mark. The highest step of one atom's removal didn't predict the measured activation energies of eight whole etches of Si and SiO₂, and missed our mark. Three of those, all by halogens or their atoms, had a stage for which no path to a stable product was found, and the other five were off by 0.8 eV on average (about 80%). RPBE has no dispersion term, so can put a state that dispersion binds, as it does a large adsorbed molecule, far too high. The methods' agreement is therefore also counted without it. A value “on a cluster” is a hybrid's on the slab, corrected to the named method on a cluster that is cut from it, and so isn't independent of that hybrid's."}], "members": [{"member": "0, (*Si)(*SiF)₂SiF, bond to *SiF (a chain bond)", "note": "Its value was withheld. A search for the etchant's first reaction there has a record of its own."}, {"member": "1, (*Si)(*SiF)SiF₂, bond to *SiF (a chain bond)", "note": "Its own record lists a doubt. A search for the etchant's first reaction there has a record of its own. Earlier steps pressed their atoms into a tight place, and the value includes the relief of any strain there.", "r²SCAN+rVV10": -1.23, "HSE06-D3(BJ)": -1.14, "rev-vdW-DF2": -1.11, "RPBE": -0.43}, {"member": "2, (*Si)SiF₃, bond to *Si (a back bond)", "note": "Its own record lists a doubt. Earlier steps left its group in a pit, and the value includes the relief of any strain there.", "r²SCAN+rVV10": -2.61, "HSE06-D3(BJ)": -2.73, "rev-vdW-DF2": -2.77, "RPBE": -3.97}], "agreement": {"margin": 0.03, "all methods but RPBE": {"on_each_member's_sign": {"agree": 2, "disagree": 0}, "on_each_pair's_order": {"agree": 1, "disagree": 0}}, "all methods": {"on_each_member's_sign": {"agree": 2, "disagree": 0}, "on_each_pair's_order": {"agree": 1, "disagree": 0}}, "HSE06-D3(BJ) against r²SCAN+rVV10": {"on_each_member's_sign": {"agree": 2, "disagree": 0}, "on_each_pair's_order": {"agree": 1, "disagree": 0}, "mean_difference": -0.015, "mean_absolute_difference_as_percent_of_the_mean_size": 5.5, "mean_absolute_difference_in_changes_between_members_as_percent_of_their_mean_size": 15.2}, "rev-vdW-DF2 against r²SCAN+rVV10": {"on_each_member's_sign": {"agree": 2, "disagree": 0}, "on_each_pair's_order": {"agree": 1, "disagree": 0}, "mean_difference": -0.02, "mean_absolute_difference_as_percent_of_the_mean_size": 7.3, "mean_absolute_difference_in_changes_between_members_as_percent_of_their_mean_size": 20.3}, "RPBE against r²SCAN+rVV10": {"on_each_member's_sign": {"agree": 2, "disagree": 0}, "on_each_pair's_order": {"agree": 1, "disagree": 0}, "mean_difference": -0.28, "mean_absolute_difference_as_percent_of_the_mean_size": 56.2, "mean_absolute_difference_in_changes_between_members_as_percent_of_their_mean_size": 156.5}}}]}